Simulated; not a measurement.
{"formula": "Zr4IrN2", "space_group": "Cmcm", "property": "optical response and colour of a metal", "method": {"name": "r²SCAN", "program": "dft", "known_error": "In our tests on 21 metals, its reflectance near 633 nm missed the measured one by 4 percentage points in the median, but by 19 to 28 in copper, TiN and AuAl₂, and in an earlier test by 38 in VN."}, "notes": ["The spectrum is that of independent particles, without local fields or spin–orbit coupling. The free electrons' damping isn't calculated, but taken as 0.1 eV. The transitions between bands are smeared by 0.1 eV, and their lifetimes, which would smooth peaks and dips, are left out.", "A reflectance is a flat surface's at normal incidence, and the colour is that of its mirror reflection in daylight. They and ε are means over polarisations. The film is free-standing and has that mean ε, and the sunlight is AM1.5G. The sphere is far smaller than the wavelength, and a value for a range is a mean over photon energy.", "The lowest plasmon is taken as the first energy at which ε₁ rises through zero with an ε₂ under 2, or under 5 if that zero is sharp. The strongest peak of energy loss can lie far higher. Over 8 eV ε₁ often grazes zero, so the plasmon can be many eV wide, and another zero could have counted. Its energy hasn't been tested against measurement."], "structure": {"cell": {"a": 3.323, "b": 11.144, "c": 11.808}, "sites": [["Zr", "4a", 0, 0, 0], ["Zr", "4c", 0, 0.4259, 0.25], ["Zr", "8f", 0, 0.2673, 0.6075], ["Ir", "4c", 0, 0.1099, 0.25], ["N", "8f", 0, 0.3676, 0.059]], "relaxed_in": "r²SCAN", "starting_structure": "a calculated one from the Alexandria database"}, "values": {"unscreened_plasma_energy_of_free_electrons_eV": 3.44, "least_unscreened_plasma_energy_over_polarisations_eV": 2.05, "polarisation_of_plasmon_and_onset": "along a", "lowest_plasmon_eV": 15.36, "interband_onset_eV": null, "reflectance_percent": {"450 nm": 41, "550 nm": 49, "633 nm": 57, "650 nm": 58}, "permittivity_at_633_nm": {"ε1": -2.1, "ε2": 16}, "interband_ε2": {"0.5 eV": 75, "0.75 eV": 52, "1 eV": 33, "1.25 eV": 27, "1.5 eV": 22, "2 eV": 15, "3 eV": 11, "5 eV": 10}, "plasmonic_quality_−ε1/ε2_at_633_nm": 0.13, "colour_CIELAB": {"L*": 76, "a*": 2, "b*": 9, "C*": 9}, "sunlight_absorbed_by_an_opaque_piece_percent": 44, "daylight_through_a_10_nm_film_percent": 32, "width_of_hyperbolic_range_eV": 0.0, "absorption_of_a_small_sphere_in_water_um2_per_um3": {"400 to 700 nm": 18, "700 to 1350 nm": 4.5}, "mean_interband_ε2_from_800_to_2500_nm": 39}, "ground_state": {"method": "r²SCAN", "program": "dft", "energy_above_hull_meV_per_atom": 22, "magnetic_order": "none"}, "notes_on_the_results": {"notes": ["The free electrons' plasma energy is 3.44 eV (4.4 along a, 3.4 along b and 2.0 along c). The plasmon is given for light polarised along a, where the crystal conducts best. That polarisation's ε₁ first rises through zero at 2.70 eV, but with an ε₂ of 9.8 that is too damped to count as a plasmon. The lowest zero that is sharp, or has little loss, is the plasmon at 15.36 eV.", "For light polarised along a, the ε₂ of the transitions between bands is already over 1 at 0.3 eV, the lowest energy that is looked at, so no onset is given. A clear window, in which it stays under 1 just above the plasmon, is looked for only where the plasmon lies under 5 eV.", "At 633 nm, by axis, ε is −9.6 + 11i along a, −5.0 + 20i along b and 8.3 + 18i along c. Depending on the polarisation, it reflects 66% along a, 59% along b and 47% along c, a contrast of 19 points.", "The absorption of a small sphere of it in water has no strong, clear peak between 0.5 and 5 eV, but rises to 40 μm² per μm³ by 5 eV. The sphere's plasmon needs ε₁ near −3.5 and a small ε₂.", "From 0.35 eV to 2.70 eV, ε₁ is negative for one polarisation and positive for another, and that is the widest of several such stretches. But to count as hyperbolic it has to be larger in size than ε₂ in both, and no such range is 0.05 eV wide. Within that stretch it comes nearest at 1.40 eV, where ε is −22 + 25i along a, −1.8 + 28i along b and 14 + 18i along c."]}, "run_times": {"this_property": ["r²SCAN single point with independent-particle optics (14 atoms, 324 k-points, 193 bands, k·p interpolation between the k-points): 4.6 min on 4 vCPUs (AMD EPYC)."]}}